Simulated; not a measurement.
{"material": "amorphous SiO₂/largely crystalline HfO₂ with an oxide layer of 75% Na and 25% Mo", "family": "dipole layers between amorphous silica and largely crystalline hafnia", "design": {"dopant": "Na", "codopant": "Mo", "share": 25}, "added_cations_1e14_per_cm2": {"Mo": 1.81, "Na": 5.44}, "method": "Learned potentials made this structure. NEP89 quenched the two films, and PET-MAD relaxed them, and then, with every mass set to 25 u, melted the middle of the stack at 5000 K, held it at 3200 K for 4.5 ps, cooled it to 1400 K in 9 ps and then to 100 K, and relaxed it. r²SCAN at 500 eV (PAW, Γ point, dipole correction) then relaxed it for up to 12 steps, towards 0.12 eV/Å. Atoms tagged 0 stayed where the potentials put them, and those tagged 2 moved as one body. The undoped stacks' and crystalline oxides' values were calculated beforehand in the DFT code, with the same PAW files. A threshold shift is the vacuum step of a blank, which is the same stack with a layer of HfO₂, less this stack's.", "check_against_measurements": "This method missed its check: for six elements, differences between mean shifts were 0.32 V off, where 0.25 was allowed and predicting no change gives 0.44. That supports a large change's direction, and not its size. The other quantities are unchecked. No measured shift was compared for Mo. No measured shift was compared for Na.", "limits": "There is no silicon channel, gate metal or fixed charge, and the layer was put at the interface by hand. The potentials have no explicit long-range electrostatics. PET-MAD's energies favour large dipoles more than r²SCAN's do, so it probably exaggerates differences between layers. The slab's free faces can set its gap. The melt's height is fixed by an assumed volume for each oxide, which the added thickness mostly repeats.", "note": "This is one small glass. Its step scatters from glass to glass by 0.6 to 1.2 V, depending on the layer, so only the mean of many is a prediction. A state's shares are as the DFT code divides it among the atoms, and another division would give other shares.", "zero_of_the_shifts": "The blank only adds HfO₂ to HfO₂, which should shift nothing, yet its vacuum step lies 0.26 ± 0.05 V from that of the stack with no layer, for an unknown cause. So the zero of these shifts is unsure by about that much, and those from the blank were mostly more negative than the measured ones.", "threshold_shift_of_all_cells_V": {"mean": -1.388, "standard_error": 0.07, "cells": 127, "mean_from_the_stack_with_no_layer": -1.122}, "r2SCAN": {"vacuum_step_hafnia_less_silica_eV": 0.095, "slab_gap_eV": 2.34, "highest_filled_state_shares": {"O": 0.95, "Si": 0.0, "Hf": 0.04, "Na": 0.0, "Mo": 0.0}, "lowest_empty_state_shares": {"O": 0.38, "Si": 0.01, "Hf": 0.03, "Na": 0.0, "Mo": 0.59}, "threshold_shift_V": -1.556, "largest_force_left_eV_per_angstrom": 0.105, "dopants": {"Mo": {"effective_coordination_number": 4.84, "oxygen_bond_angstrom": 1.864, "share_of_its_oxygens_on_Si": 0.08, "share_of_its_oxygens_on_Hf": 0.83}, "Na": {"effective_coordination_number": 4.55, "oxygen_bond_angstrom": 2.392, "share_of_its_oxygens_on_Si": 0.5, "share_of_its_oxygens_on_Hf": 0.54}}, "Si_O_Si_bridges": 44, "oxygens_on_one_Si": 8, "O_O_bonds": 0}, "structure_from_the_learned_potentials": {"cell_angstrom": [10.5, 10.5, 29.0], "elements": "O Si O O O O O O O O O O O Si Si Si O O Si Si O O O O Si Si O Si Si O Si O Si O O O O Si O Si Si O O O Si O O O O O Si O O O O O O O Si O Si O Si O O Si Si Si Si O O O Hf O O Hf Hf O O O O O O O O O O O O Hf O O O Hf O Hf O O O O O O Hf O Hf O O Hf Hf Hf O O Hf O O O Hf Hf O O O O Hf O Hf Hf O Hf O Hf O Hf O O Hf Hf O O O Hf O O O Hf O Na O O Na Na Na O O Na Mo Mo O O Na O O", "tags": "01100111000100001100110111110001100100111000001010010110000111100011001111121122222111212221111211212221112211212222112211212122112221122211121211111111111111111", "positions_angstrom": [[9.02, 7.674, 6.31], [8.446, 7.713, 12.329], [2.939, 1.762, 12.976], [6.569, 7.898, 8.92], [5.704, 0.952, 7.961], [5.333, 9.295, 12.147], [7.654, 6.372, 12.748], [1.604, 9.481, 9.907], [7.184, 9.766, 6.372], [5.627, 4.313, 5.744], [6.888, 3.154, 7.628], [4.077, 3.562, 11.431], [9.786, 10.264, 6.269], [10.114, 6.482, 6.648], [3.222, 9.884, 6.59], [6.782, 3.162, 6.0], [9.955, 7.688, 12.857], [1.703, 6.97, 13.825], [4.653, 4.762, 7.009], [9.652, 3.538, 6.284], [5.496, 5.58, 10.434], [1.32, 7.018, 11.076], [3.261, 10.345, 8.142], [5.985, 2.831, 9.971], [7.136, 4.991, 13.378], [2.14, 7.97, 10.007], [3.606, 8.097, 10.679], [0.694, 6.707, 12.591], [9.175, 4.836, 8.906], [6.327, 1.685, 5.51], [5.993, 0.391, 6.438], [7.247, 10.072, 10.514], [3.914, 8.554, 12.261], [0.166, 2.249, 6.143], [3.303, 5.57, 6.585], [0.194, 5.176, 12.583], [5.41, 5.811, 7.975], [2.508, 6.942, 7.002], [6.79, 1.021, 12.736], [5.561, 4.04, 11.001], [7.768, 8.803, 9.636], [2.224, 7.022, 8.594], [3.272, 8.268, 6.51], [9.987, 6.098, 8.24], [8.67, 9.215, 6.8], [1.891, 0.118, 5.968], [8.469, 7.785, 10.691], [4.352, 3.371, 7.846], [9.484, 5.722, 16.234], [10.084, 5.055, 5.838], [0.534, 0.724, 6.672], [9.788, 4.349, 10.295], [1.067, 7.062, 6.29], [2.868, 9.482, 13.035], [6.674, 3.971, 12.158], [8.748, 9.251, 8.422], [8.274, 3.358, 5.428], [9.363, 3.619, 7.868], [5.638, 2.512, 8.434], [1.6, 3.505, 11.24], [6.733, 10.075, 12.136], [5.853, 5.102, 14.314], [0.03, 3.819, 11.672], [4.597, 10.316, 5.87], [0.81, 0.624, 8.302], [6.348, 6.304, 9.175], [2.807, 2.464, 11.561], [3.218, 6.408, 14.126], [2.168, 0.381, 9.191], [7.698, 5.417, 9.17], [7.786, 9.063, 12.899], [2.772, 1.444, 10.239], [3.964, 8.25, 17.017], [8.636, 8.731, 17.765], [7.11, 7.099, 16.252], [2.008, 0.756, 23.139], [2.1, 9.705, 19.365], [2.31, 8.268, 17.964], [3.757, 7.155, 23.571], [3.757, 9.962, 23.511], [7.256, 9.964, 23.519], [7.259, 1.905, 23.57], [3.758, 4.712, 23.516], [7.448, 3.566, 19.779], [7.128, 4.166, 16.737], [1.365, 0.326, 17.947], [8.998, 4.759, 21.563], [0.202, 9.059, 19.912], [9.007, 7.48, 21.755], [9.007, 0.758, 23.141], [5.506, 10.007, 21.558], [9.32, 3.729, 17.885], [0.3, 3.453, 15.608], [5.485, 10.312, 19.473], [3.65, 0.727, 19.275], [2.008, 6.007, 23.144], [1.709, 2.934, 17.823], [7.725, 6.326, 18.85], [8.997, 10.008, 21.557], [8.688, 2.095, 16.2], [7.256, 4.715, 23.525], [5.507, 4.759, 21.562], [5.509, 0.757, 23.143], [5.247, 6.686, 17.862], [5.59, 5.382, 16.292], [4.26, 4.058, 16.871], [3.758, 1.903, 23.569], [0.259, 3.343, 22.043], [2.545, 0.407, 14.594], [1.722, 4.551, 19.221], [2.005, 4.754, 21.561], [9.355, 1.036, 18.367], [3.76, 8.593, 22.04], [2.009, 2.228, 21.752], [5.508, 7.48, 21.758], [2.005, 10.003, 21.556], [3.765, 2.282, 18.003], [7.64, 2.285, 18.221], [0.256, 9.962, 23.509], [0.259, 7.155, 23.569], [3.944, 8.849, 19.94], [5.691, 1.688, 17.929], [0.258, 8.592, 22.039], [3.938, 6.823, 15.544], [7.258, 3.348, 22.046], [9.154, 4.911, 19.524], [7.259, 7.156, 23.572], [3.759, 3.344, 22.043], [0.185, 3.507, 19.997], [2.284, 4.034, 15.982], [0.26, 1.904, 23.568], [9.006, 6.009, 23.146], [5.51, 2.23, 21.757], [1.942, 5.392, 17.344], [8.892, 9.94, 19.474], [5.509, 6.008, 23.147], [9.008, 2.232, 21.755], [0.257, 4.713, 23.514], [7.162, 8.76, 19.873], [0.259, 1.6, 16.959], [3.585, 3.609, 19.604], [2.008, 7.477, 21.754], [3.005, 4.815, 14.261], [7.257, 8.597, 22.043], [3.078, 2.022, 15.853], [5.249, 2.412, 13.825], [0.271, 6.002, 19.375], [5.751, 9.166, 17.752], [8.016, 2.029, 11.073], [5.515, 5.099, 19.471], [0.408, 7.21, 17.472], [7.288, 0.784, 19.652], [3.613, 9.732, 15.779], [2.899, 5.33, 10.458], [9.019, 4.09, 15.961], [7.133, 7.728, 17.89], [4.102, 7.051, 12.928], [9.793, 2.582, 12.26], [9.062, 1.323, 13.97], [0.692, 0.599, 15.223], [8.29, 4.214, 14.218]]}, "structure_after_r2SCAN": {"cell_angstrom": [10.5, 10.5, 29.0], "elements": "O Si O O O O O O O O O O O Si Si Si O O Si Si O O O O Si Si O Si Si O Si O Si O O O O Si O Si Si O O O Si O O O O O Si O O O O O O O Si O Si O Si O O Si Si Si Si O O O Hf O O Hf Hf O O O O O O O O O O O O Hf O O O Hf O Hf O O O O O O Hf O Hf O O Hf Hf Hf O O Hf O O O Hf Hf O O O O Hf O Hf Hf O Hf O Hf O Hf O O Hf Hf O O O Hf O O O Hf O Na O O Na Na Na O O Na Mo Mo O O Na O O", "tags": "01100111000100001100110111110001100100111000001010010110000111100011001111121122222111212221111211212221112211212222112211212122112221122211121211111111111111111", "positions_angstrom": [[9.02, 7.674, 6.31], [8.497, 7.787, 12.316], [2.931, 1.651, 12.862], [6.569, 7.898, 8.92], [5.704, 0.952, 7.961], [5.509, 9.062, 12.086], [7.615, 6.499, 12.716], [1.632, 9.488, 9.926], [7.184, 9.766, 6.372], [5.627, 4.313, 5.744], [6.888, 3.154, 7.628], [4.175, 3.515, 11.463], [9.786, 10.264, 6.269], [10.114, 6.482, 6.648], [3.222, 9.884, 6.59], [6.782, 3.162, 6.0], [9.997, 7.686, 12.869], [1.77, 6.951, 13.803], [4.653, 4.762, 7.009], [9.652, 3.538, 6.284], [5.489, 5.565, 10.415], [1.377, 7.059, 11.089], [3.261, 10.345, 8.142], [6.007, 2.792, 9.954], [7.216, 5.019, 13.206], [2.172, 7.97, 9.974], [3.691, 8.078, 10.521], [0.734, 6.708, 12.58], [9.175, 4.836, 8.906], [6.327, 1.685, 5.51], [5.993, 0.391, 6.438], [7.248, 10.105, 10.462], [4.031, 8.451, 12.104], [0.166, 2.249, 6.143], [3.303, 5.57, 6.585], [0.243, 5.178, 12.528], [5.41, 5.811, 7.975], [2.508, 6.942, 7.002], [6.642, 1.031, 12.657], [5.623, 4.017, 10.965], [7.765, 8.814, 9.628], [2.224, 7.022, 8.594], [3.272, 8.268, 6.51], [9.987, 6.098, 8.24], [8.67, 9.215, 6.8], [1.891, 0.118, 5.968], [8.518, 7.834, 10.679], [4.352, 3.371, 7.846], [9.603, 5.472, 16.181], [10.084, 5.055, 5.838], [0.534, 0.724, 6.672], [9.804, 4.342, 10.284], [1.067, 7.062, 6.29], [2.99, 9.38, 12.857], [6.901, 4.031, 11.931], [8.748, 9.251, 8.422], [8.274, 3.358, 5.428], [9.363, 3.619, 7.868], [5.638, 2.512, 8.434], [1.693, 3.552, 11.201], [6.754, 10.082, 12.082], [5.885, 4.936, 14.066], [0.112, 3.805, 11.626], [4.597, 10.316, 5.87], [0.81, 0.624, 8.302], [6.348, 6.304, 9.175], [2.862, 2.462, 11.515], [3.287, 6.327, 13.974], [2.168, 0.381, 9.191], [7.698, 5.417, 9.17], [7.946, 9.213, 12.841], [2.806, 1.484, 10.163], [4.084, 8.04, 16.879], [8.83, 8.438, 17.367], [7.215, 6.832, 15.899], [2.178, 0.502, 22.72], [2.291, 9.599, 19.003], [2.288, 8.261, 17.532], [3.927, 6.901, 23.152], [3.927, 9.708, 23.093], [7.426, 9.71, 23.1], [7.429, 1.651, 23.151], [3.928, 4.459, 23.098], [7.609, 3.292, 19.361], [7.251, 3.923, 16.46], [1.9, 0.555, 17.705], [9.168, 4.505, 21.144], [0.396, 8.903, 19.48], [9.176, 7.226, 21.337], [9.177, 0.504, 22.723], [5.676, 9.753, 21.139], [9.52, 3.346, 17.538], [0.452, 3.31, 15.265], [5.697, 10.118, 19.069], [3.908, 0.546, 19.191], [2.178, 5.753, 22.725], [1.82, 2.956, 17.463], [7.868, 6.075, 18.516], [9.166, 9.754, 21.139], [8.801, 1.941, 15.781], [7.425, 4.461, 23.106], [5.676, 4.505, 21.144], [5.679, 0.503, 22.724], [5.386, 6.452, 17.62], [5.72, 5.169, 16.063], [4.405, 3.806, 16.564], [3.927, 1.649, 23.15], [0.428, 3.09, 21.625], [2.674, 0.228, 14.455], [1.908, 4.452, 18.914], [2.175, 4.501, 21.142], [9.559, 0.721, 17.913], [3.929, 8.339, 21.622], [2.178, 1.974, 21.333], [5.678, 7.226, 21.339], [2.175, 9.75, 21.138], [3.735, 1.938, 17.747], [7.743, 2.02, 17.802], [0.425, 9.708, 23.09], [0.428, 6.901, 23.15], [4.1, 8.576, 19.36], [5.757, 1.413, 17.585], [0.428, 8.338, 21.621], [4.104, 6.69, 15.324], [7.428, 3.094, 21.628], [9.311, 4.639, 19.105], [7.429, 6.902, 23.153], [3.928, 3.09, 21.624], [0.39, 3.301, 19.592], [2.467, 3.945, 15.729], [0.429, 1.65, 23.15], [9.176, 5.755, 22.728], [5.68, 1.976, 21.339], [2.237, 5.368, 17.046], [9.068, 9.667, 19.057], [5.678, 5.754, 22.729], [9.178, 1.978, 21.337], [0.426, 4.459, 23.096], [7.338, 8.519, 19.476], [0.422, 1.547, 16.694], [3.706, 3.352, 19.276], [2.177, 7.224, 21.335], [3.051, 4.74, 13.954], [7.427, 8.343, 21.625], [3.199, 1.867, 15.564], [5.303, 2.298, 14.095], [0.38, 5.805, 19.014], [5.977, 8.937, 17.36], [8.032, 2.092, 11.14], [5.688, 4.701, 19.051], [0.499, 7.065, 17.137], [7.497, 0.543, 19.228], [3.795, 9.564, 15.618], [3.129, 5.488, 10.95], [9.18, 3.89, 15.644], [7.303, 7.478, 17.537], [4.095, 6.908, 12.692], [9.927, 2.525, 12.197], [9.368, 0.927, 13.763], [0.813, 0.389, 15.076], [8.431, 4.294, 13.979]]}, "run_times": ["melt and quench of 2 cells with the learned potential PET-MAD, 64 runs (161 atoms): 1,928 to 7,036 s each on 4 vCPUs (AMD EPYC, Intel Xeon).", "r²SCAN relaxation, 127 runs (161 atoms): 103 to 718 s each on 16 vCPUs (AMD EPYC, Intel Xeon).", "HSE06 single point, 4 runs (161 atoms): 745 to 790 s each on 16 vCPUs (AMD EPYC, Intel Xeon)."]}